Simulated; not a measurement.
{"formula": "Ba(BF4)(PF6)", "space_group": "P-62m", "property": "dielectric response", "method": {"name": "r²SCAN perturbation theory, at 0 K", "program": "dft", "known_error": "In our tests against measurements, in r²SCAN, electronic permittivities of main-group and closed-shell compounds were typically 4% too high (65 crystals)."}, "notes": ["The indices and the reflectance, at normal incidence, hold well below the gap and above the vibrations, and the polarisability is by Clausius and Mossotti's relation. A single permittivity is a mean over directions, and the single index and the reflectance follow from the mean electronic permittivity. The principal indices are listed lowest first, and the birefringence is their spread.", "Tensors have x along a and y in the plane of a and b, and a Born tensor is that of the atom at its site's listed position, with a row for each direction of the field. An element's sites are numbered in the structure's order.", "The listed frequencies are harmonic, at Γ and transverse, with each degenerate set given once, and a negative one is imaginary. Stability away from Γ wasn't calculated.", "The remaining notes are on the crystal's structure and ground state.", "The gap of a halide in r²SCAN is typically 25 to 35% too narrow, by our tests."], "caution": "Some of these results are doubtful; see the notes after them.", "structure": {"cell": {"a": 10.407, "c": 6.171}, "sites": [["Ba", "1a", 0, 0, 0], ["Ba", "2d", "1/3", "2/3", 0.5], ["B", "3g", 0.2486, 0, 0.5], ["P", "3f", 0.5623, 0, 0], ["F", "3f", 0.4098, 0, 0], ["F", "3f", 0.7174, 0, 0], ["F", "6i", 0.1717, 0, 0.3148], ["F", "6k", 0.1264, 0.39, 0.5], ["F", "12l", 0.1276, 0.6276, 0.1861]], "relaxed_in": "r²SCAN", "starting_structure": "a calculated one from the Materials Project"}, "values": {"static_permittivity": null, "electronic_permittivity": 1.85, "ionic_permittivity": null, "refractive_index": 1.36, "principal_refractive_indices": [1.358, 1.358, 1.361], "birefringence": 0.003, "reflectance_below_the_gap": 0.023, "electronic_polarisability_Å3_per_formula_unit": 10.2, "static_permittivity_tensor": null, "electronic_permittivity_tensor": [[1.85, 0, 0], [0, 1.85, 0], [0, 0, 1.85]], "born_charges_e": [{"site": "Ba1", "mean": 2.71, "tensor": [[2.56, 0, 0], [0, 2.56, 0], [0, 0, 3.0]]}, {"site": "Ba2", "mean": 2.69, "tensor": [[2.75, -0.01, 0], [0.01, 2.75, 0], [0, 0, 2.58]]}, {"site": "B", "mean": 2.52, "tensor": [[2.6, 0, 0], [0, 2.48, 0], [0, 0, 2.49]]}, {"site": "P", "mean": 4.03, "tensor": [[3.75, 0, 0], [0, 4.2, 0], [0, 0, 4.14]]}, {"site": "F1", "mean": -0.77, "tensor": [[-1.08, 0, 0], [0, -0.61, 0], [0, 0, -0.62]]}, {"site": "F2", "mean": -0.89, "tensor": [[-1.47, 0, 0], [0, -0.61, 0], [0, 0, -0.6]]}, {"site": "F3", "mean": -0.96, "tensor": [[-1.03, 0, -0.59], [0, -0.56, 0], [-0.56, 0, -1.29]]}, {"site": "F4", "mean": -0.98, "tensor": [[-0.74, -0.41, 0], [-0.42, -1.63, 0], [0, 0, -0.57]]}, {"site": "F5", "mean": -0.93, "tensor": [[-1.01, -0.22, -0.47], [-0.2, -0.67, -0.2], [-0.46, -0.21, -1.1]]}], "infrared_active_frequencies_cm-1": [33, 46, 48, 52, 61, 72, 82, 86, 110, 112, 141, 146, 152, 295, 296, 343, 443, 461, 462, 525, 527, 533, 542, 552, 552, 558, 735, 780, 791, 801, 885, 1046, 1057, 1077], "permittivity_that_each_adds": null, "other_optical_frequencies_cm-1": [-38, -28, 15, 16, 47, 53, 57, 63, 71, 81, 82, 88, 106, 113, 151, 294, 297, 307, 307, 339, 341, 347, 444, 461, 461, 525, 528, 532, 535, 539, 539, 550, 558, 574, 736, 778, 804, 835, 863, 1056, 1080, 1122], "highest_polar_longitudinal_frequency_cm-1": 1133}, "ground_state": {"method": "r²SCAN", "program": "dft", "energy_above_hull_meV_per_atom": 0, "magnetic_order": "none"}, "notes_on_the_results": {"notes": ["The static permittivity is too unsure to count as a result. A vibration at Γ is imaginary, at 38i cm⁻¹, so in r²SCAN the crystal would distort, unless zero-point motion or heat holds it. The ions' response holds only at a minimum. Moving the atoms along the vibration at 38i cm⁻¹ would lower the space group to P-6. As calculated, the static permittivity would be 5.00 in the plane of a and b and 4.93 along c, with a mean of 4.98.", "The lowest optical vibration's kinetic energy is 99% F, and the highest one's 78% B and 21% F.", "By site, the lowest vibration's kinetic energy is 53% F4, 19% F5, 12% F1 and 10% F3."]}, "run_times": {"this_property": ["r²SCAN DFPT Γ-point phonons, permittivity and Born charges with their ground state (39 atoms, 36 k-points, further k-points of its own for the field's response): 2.6 min on 16 vCPUs (AMD EPYC)."]}}